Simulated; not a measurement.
{"material": "CoBi₃ with Al on 10 of 24 Bi sites", "family": "alloyed compounds of solder joints and wire bonds", "design": {"compound": "CoBi3", "pad_additive": "none", "pad_percent": 50, "solder_additive": "Al", "solder_percent": 40}, "formula": "Co4Bi7Al5", "started_from": "a structure of the plain compound from a list of calculated crystals, which a learned potential may have relaxed", "space_group_of_that_start": "Pnma", "method": "r²SCAN, at 0 K, with the cell and atoms relaxed and without spin–orbit coupling. Most runs of bands are", "check_against_measurements": {"summary": "For plain compounds the change of volume passed its check against diffraction, where differences between two missed by 1.6 percentage points (root mean square, 106 crystals), or 2.1 for those of Fe and Co (19). So did an additive's effect on it in alloys without Fe or Co, missing by 0.8 in 10 series. The heat was compared with calorimetry on 52 crystals, and on 11 additions, whose effects it missed by 3.7 kJ for each mole of atoms, against a bar of 2.5, and the energy above rivals is unchecked.", "properties": {"change of volume": {"bar": "missed, with an error in an additive's effect of 1.01 percentage points in alloys with Fe or Co, the only ones that missed, against a bar of 1 and 1.7 for predicting no change", "least_change_taken_as_resolved": "2.2 percentage points"}, "heat of reaction": {"bar": "missed, with an error in a change of 11 kJ for each mole of atoms, against a bar of 8 and 27 for predicting no change", "least_change_taken_as_resolved": "11.1 kJ/mol of atoms"}}}, "warnings": "The compound is in the lowest of the ordered structures that were tried, which isn't always the one that is known, and it may form only when hot or under pressure. Most measured compounds of Cu, Ni, Fe and Co give out more heat than is calculated, so a positive heat needn't mean that one doesn't form. The rivals are the elements and a list of binary compounds, calculated in the same way, with no solid solutions or ternary compounds. Phonons aren't tested.", "volume_change_on_forming_from_the_solid_elements_percent": 5.62, "heat_of_formation_kJ_per_mole_of_atoms": 11.15, "energy_above_its_rivals_kJ_per_mole_of_atoms": 38.79, "rivals_lowest_mixture_by_shares_of_the_atoms": {"Bi": 0.438, "Co2Al5": 0.146, "CoAl": 0.417}, "largest_move_of_an_atom_on_relaxing_angstrom": 2.15, "largest_strain_of_the_cells_shape_percent": 1.1, "passes_the_test_of_stability": false, "test_of_stability": "On relaxing, no atom moves by over 0.6 Å and the cell's shape strains by at most 12%. The crystal also lies at most 5 kJ for each mole of atoms above its rivals, or, if the compound without additives already lies above its own rivals, at most 5 kJ more than that.", "volume_cubic_angstrom_per_atom": 25.089, "density_g_per_cm3": 7.585, "structure_before_relaxing": {"cell_angstrom": [[8.7831, -4.077, 0.0], [8.7831, 4.077, 0.0], [-8.7831, 0.0, 11.3314]], "symbols": ["Co", "Co", "Co", "Co", "Al", "Al", "Bi", "Bi", "Bi", "Bi", "Al", "Al", "Bi", "Bi", "Al", "Al", "Co", "Co", "Co", "Co", "Al", "Al", "Bi", "Bi", "Bi", "Bi", "Al", "Al", "Bi", "Bi", "Bi", "Bi"], "fractional_positions": [[0.68261, 0.18261, 0.01776], [0.66485, 0.16485, 0.48224], [0.31739, 0.31739, 0.98224], [0.33515, 0.33515, 0.51776], [0.16355, 0.66355, 0.6729], [0.99065, 0.49065, 0.8271], [0.83645, 0.83645, 0.3271], [0.00935, 0.00935, 0.1729], [0.97169, 0.47169, 0.38585], [0.58584, 0.08584, 0.11415], [0.02831, 0.02831, 0.61415], [0.41416, 0.41416, 0.88585], [0.86418, 0.36418, 0.08872], [0.77547, 0.27546, 0.41128], [0.13582, 0.13582, 0.91128], [0.22454, 0.22454, 0.58872], [0.18261, 0.68261, 0.01776], [0.16485, 0.66485, 0.48224], [0.81739, 0.81739, 0.98224], [0.83515, 0.83515, 0.51776], [0.66355, 0.16355, 0.6729], [0.49065, 0.99065, 0.8271], [0.33645, 0.33645, 0.3271], [0.50935, 0.50935, 0.1729], [0.47169, 0.97169, 0.38585], [0.08584, 0.58584, 0.11415], [0.52831, 0.52831, 0.61415], [0.91416, 0.91416, 0.88585], [0.36418, 0.86418, 0.08872], [0.27546, 0.77547, 0.41128], [0.63582, 0.63582, 0.91128], [0.72454, 0.72454, 0.58872]]}, "structure_after_relaxing": {"cell_angstrom": [[8.8173, -4.0173, -0.0155], [8.8173, 4.0173, -0.0155], [-8.8365, 0.0, 11.3482]], "symbols": ["Co", "Co", "Co", "Co", "Al", "Al", "Bi", "Bi", "Bi", "Bi", "Al", "Al", "Bi", "Bi", "Al", "Al", "Co", "Co", "Co", "Co", "Al", "Al", "Bi", "Bi", "Bi", "Bi", "Al", "Al", "Bi", "Bi", "Bi", "Bi"], "fractional_positions": [[0.66075, 0.16282, -0.0224], [0.68205, 0.18342, 0.52111], [0.31225, 0.31225, 0.9755], [0.33917, 0.33917, 0.53138], [0.14183, 0.64517, 0.65103], [0.99691, 0.48912, 0.85077], [0.88241, 0.88241, 0.3753], [0.00795, 0.00795, 0.12511], [0.99354, 0.47631, 0.38471], [0.60155, 0.10741, 0.1177], [0.00432, 0.00432, 0.65493], [0.36052, 0.36052, 0.85429], [0.80424, 0.22794, -0.09503], [0.90177, 0.31933, 0.59808], [0.15058, 0.15058, 0.88621], [0.27084, 0.27084, 0.62369], [0.16282, 0.66075, -0.0224], [0.18342, 0.68205, 0.52111], [0.81316, 0.81316, 0.97357], [0.83692, 0.83692, 0.52207], [0.64517, 0.14183, 0.65103], [0.48912, 0.99691, 0.85077], [0.38272, 0.38272, 0.37352], [0.51166, 0.51166, 0.12106], [0.47631, 0.99354, 0.38471], [0.10741, 0.60155, 0.1177], [0.50644, 0.50644, 0.63966], [0.85416, 0.85416, 0.84842], [0.22794, 0.80424, -0.09503], [0.31933, 0.90177, 0.59808], [0.63584, 0.63584, 0.88682], [0.73688, 0.73688, 0.59656]]}, "unchecked_band_gap_on_the_k_mesh_eV_negative_for_an_overlap": {"r²SCAN": -0.16, "HSE06 (r²SCAN's plus their difference on a coarser mesh)": -0.17}, "additives_sites": "One ordered arrangement, the lowest that the learned potential PET-MAD found on relaxing candidates. It also gave the starting volume.", "unused_percentage": "Where the design's additive is \"none\", nothing is added, and the percentage beside it has no effect.", "run_times": ["search of arrangements with the learned potential PET-MAD, 2 runs (32 atoms): 339 to 483 s each on 16 vCPUs (AMD EPYC).", "r²SCAN relaxation of the cell (32 atoms): 5,869 s on 16 vCPUs (Intel Xeon).", "r²SCAN relaxation of the cell, 2 runs (32 atoms): 5,823 to 7,012 s each on 60 vCPUs (AMD EPYC).", "r²SCAN bands in the DFT code, 2 runs (32 atoms): 16 to 141 s each on 16 vCPUs (AMD EPYC).", "HSE06 bands in the DFT code (32 atoms): 496 s on 60 vCPUs (AMD EPYC)."]}